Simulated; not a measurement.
{"formula": "Cs3RbRe2O8", "space_group": "C2/m", "property": "electric field gradients and quadrupole couplings", "method": {"name": "r²SCAN", "program": "dft", "known_error": "In our tests on 74 crystals, none a known magnet or with a U, 83 quadrupole couplings lay typically 10% from the measured ones, but small ones can be far off, and in four salts with nearly degenerate d orbitals Fe's Mössbauer splittings were mostly 1.6 to 3 times too large."}, "notes": ["The gradients are for atoms at rest. Vzz is the tensor's principal value of largest size. A coupling is the size of eQVzz/h, for the isotope's tabulated quadrupole moment Q (Stone, IAEA, INDC(NDS)-0833, 2021). A site's number counts its element's sites in the structure's order. The gradients are calculated with harder PAW data than usual, which can change the gradients at elements other than Re by about a tenth.", "Spin–orbit coupling is left out, which can move the gradients at and beside Re. In our tests it moved some heavy elements' by next to nothing, and Bi's in Bi₂Se₃ by over half.", "The gradients are those of the magnetic state, whose order, uneven filling of the orbitals or slight distortion can give a site a gradient or an asymmetry that the structure's symmetry forbids. Where it makes a site's atoms differ, the largest is given. An NQR line leaves out the hyperfine field of that order, which would split it.", "The remaining notes are on the crystal's structure and ground state.", "r²SCAN can choose the wrong magnetic order, or give one to a crystal that really has none."], "caution": "Some of these results are doubtful; see the notes after them.", "values": {"sites": {"Cs1": {"Vzz_1e21_V_per_m2": -7.72, "asymmetry": 0.35, "isotope": "133Cs", "quadrupole_coupling_size_MHz": 0.64, "highest_NQR_line_MHz": 0.135}, "Cs2": {"Vzz_1e21_V_per_m2": -2.59, "asymmetry": 0.33, "isotope": "133Cs", "quadrupole_coupling_size_MHz": 0.215, "highest_NQR_line_MHz": 0.046}, "Rb": {"Vzz_1e21_V_per_m2": -5.26, "asymmetry": 0.43, "isotope": "87Rb", "quadrupole_coupling_size_MHz": 17.0, "highest_NQR_line_MHz": 8.74}, "Re": {"Vzz_1e21_V_per_m2": -7.92, "asymmetry": 0.77, "Vzz_axis": "at 16° to its shortest bond (to O)", "isotope": "187Re", "quadrupole_coupling_size_MHz": 372, "highest_NQR_line_MHz": 102}, "O1": {"Vzz_1e21_V_per_m2": -4.3, "asymmetry": 0.87, "isotope": "17O", "quadrupole_coupling_size_MHz": 2.66, "highest_NQR_line_MHz": 0.719}, "O2": {"Vzz_1e21_V_per_m2": -3.94, "asymmetry": 0.78, "isotope": "17O", "quadrupole_coupling_size_MHz": 2.44, "highest_NQR_line_MHz": 0.67}, "O3": {"Vzz_1e21_V_per_m2": 4.27, "asymmetry": 0.76, "isotope": "17O", "quadrupole_coupling_size_MHz": 2.65, "highest_NQR_line_MHz": 0.728}}}, "structure": {"cell": {"a": 11.326, "b": 6.567, "c": 8.533, "beta": 92.07}, "sites": [["Cs", "2a", 0, 0, 0], ["Cs", "4i", 0.333, 0, 0.6685], ["Rb", "2c", 0, 0, 0.5], ["Re", "4i", 0.3337, 0, 0.2096], ["O", "4i", 0.1951, 0, 0.3041], ["O", "4i", 0.3489, 0, 0.0049], ["O", "8j", 0.1041, 0.2638, 0.7251]], "relaxed_in": "r²SCAN", "starting_structure": "a calculated one from the Alexandria database"}, "ground_state": {"method": "r²SCAN", "program": "dft", "energy_above_hull_meV_per_atom": 30, "magnetic_order": "antiferromagnetic"}, "notes_on_the_results": {"notes": ["By Löwdin's projections, Re's d orbitals hold 4.76 electrons, and dxy + dx²−y² − (dxz + dyz)/2 − dz² is +0.18, with z along the axis of Vzz. These counts move charge from anions to cations, so they compare only between sites with like neighbours, and to about 0.03 electron. A positive imbalance makes Vzz more positive, but uneven p orbitals, which aren't counted, often outweigh it.", "Where the asymmetry is near 1, Vzz's sign and axis say little.", "The remaining notes are on the crystal's structure and ground state.", "The crystal's relaxation began in space group P-3m1 with 14 atoms in the primitive cell, and didn't keep that symmetry.", "Against the structure on which the magnetic orders were first compared, the lowest one's relaxation strains the crystal by up to 1.9% and shifts atoms by up to 0.19 Å.", "Where a spin is spread over several atoms, as here, the gap in r²SCAN was typically about half of HSE06's in our tests."]}, "run_times": {"this_property": ["r²SCAN single point with electric field gradients (28 atoms, 72 k-points, spin-polarised, 800 eV cutoff): 7.7 min on 16 vCPUs (Intel Xeon).", "r²SCAN single point (28 atoms, 72 k-points, spin-polarised): 2.5 min on 16 vCPUs (Intel Xeon).", "Together these used 2.7 vCPU-hours."]}}